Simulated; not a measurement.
{"formula": "Y2WO6", "space_group": "P2_12_12_1", "property": "Pockels effect", "method": {"name": "r²SCAN perturbation theory for χ⁽²⁾, the Raman tensors, the Born charges and the vibrations at Γ, in a clamped cell at 0 K and at low optical frequency", "program": "The DFT code, with our own scripts for combining those by Veithen, Gonze and Ghosez's formula", "known_error": "In our tests on ten bulk crystals with gaps over 1.5 eV in r²SCAN, a main entry was typically 16% from the measured one and 0.6 to 1.3 times it, but three or four times off against films of AlN and GaN, and other entries were rougher."}, "notes": ["r is in Voigt's notation, with x, y and z along a, b and c. Symmetry gives the entries that aren't listed, and all change sign in the inverted crystal.", "Each largest value is over all polarisations of the light and directions of the field. The field's sense, which isn't given, is the one that makes r positive, and its parts' signs follow that.", "A field E changes the refractive index n by −n³rE/2.", "The values leave out spin–orbit coupling.", "The remaining notes are on the crystal's structure and ground state.", "A real form can lie above another if it is made at high pressure or temperature. DFT can also misrank two forms, as r²SCAN puts rutile above anatase, and hcp Co above bcc.", "In a wide-gap oxide of Ti, V, Nb, Ta, Mo or W, the gap in r²SCAN is typically 0 to 15% below the measured edge of absorption, by our tests."], "structure": {"cell": {"a": 5.22, "b": 9.049, "c": 9.905}, "sites": [["Y", "4a", 0.0196, 0.103, 0.4656], ["Y", "4a", 0.0369, 0.2195, 0.8719], ["W", "4a", 0.0392, 0.495, 0.3471], ["O", "4a", 0.0827, 0.8439, 0.0307], ["O", "4a", 0.1749, 0.9528, 0.2965], ["O", "4a", 0.1831, 0.6374, 0.8194], ["O", "4a", 0.1932, 0.6392, 0.2365], ["O", "4a", 0.2307, 0.1129, 0.0679], ["O", "4a", 0.2525, 0.4102, 0.9936]], "relaxed_in": "r²SCAN", "starting_structure": "a measured one from the Crystallography Open Database"}, "values": {"largest_r_pm_per_V": 0.23, "largest_n3r_pm_per_V": 2.1, "largest_n3r_over_the_permittivity_along_the_field_pm_per_V": 0.12, "of_the_largest_r": {"light_polarised": "at θ = 45° from z and φ = 0° from x", "field": "along b", "electrons_part_pm_per_V": 0.05, "ions_part_pm_per_V": 0.18, "clamped_permittivity_along_the_field": 17.8, "vibrations_that_give_most": [{"frequency_cm-1": 432, "part_pm_per_V": -0.49, "kinetic_energy": "92% on O"}, {"frequency_cm-1": 351, "part_pm_per_V": 0.33, "kinetic_energy": "91% on O"}, {"frequency_cm-1": 226, "part_pm_per_V": 0.3, "kinetic_energy": "69% on Y and 28% on O"}]}, "r_pm_per_V": {"r52": 0.23, "r41": 0.15, "r63": 0.13}, "electrons_parts_pm_per_V": {"r52": 0.05, "r41": 0.05, "r63": 0.05}, "ions_parts_pm_per_V": {"r52": 0.18, "r41": 0.1, "r63": 0.08}, "refractive_indices_for_light_polarised": {"along a": 2.097, "along b": 2.063, "along c": 2.064}}, "ground_state": {"method": "r²SCAN", "program": "dft", "energy_above_hull_meV_per_atom": 16, "magnetic_order": "none"}, "notes_on_the_results": {"notes": ["The electrons' response keeps r²SCAN's own gap, which is about 3.9 eV on its k-mesh, though a mesh can miss the band edges. The cell is clamped, as above its acoustic resonances, so the part that a piezoelectric strain adds is left out.", "An assumed error of 0.06 eV/Å² in the force constants could change the largest r by about 0.03 pm/V.", "The product n³r is largest for about the same light and field as r.", "The ratio of n³r to the clamped permittivity along the field is largest for about the same light and field as r.", "The remaining notes are on the crystal's structure and ground state.", "The crystal lies 16 meV per atom above another structure of this formula, one from the Materials Project in space group P2/c."]}, "run_times": {"this_property": ["r²SCAN DFPT Raman tensors and χ⁽²⁾ with their ground state (36 atoms, 12 k-points, 24-point k-mesh for the density and further k-points of its own for the field's response): 3.0 min on 16 vCPUs (AMD EPYC).", "r²SCAN DFPT Γ-point phonons, permittivity and Born charges with their ground state (36 atoms, 24 k-points, further k-points of its own for the field's response): 2.8 min on 16 vCPUs (AMD EPYC).", "Together these used 93 vCPU-minutes."]}}